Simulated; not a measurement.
{"formula": "In3(BF4)F2", "space_group": "Cmcm", "property": "band gap under pressure", "method": {"name": "r²SCAN+rVV10, from cells of slightly less and more volume with the shape and atoms relaxed, at 0 K", "program": "dft", "known_error": "In our tests of r²SCAN on nine mostly stiff crystals without moments, the gap's dE/d ln V was on average 1.0 eV from the measured one and its dE/dP 7 meV per GPa, though a soft crystal's error per GPa can be many times that."}, "notes": ["Its molecules, chains or layers are only weakly bound to one another, so the modulus, and any slope per GPa, is rough.", "The remaining notes are on the crystal's structure and ground state.", "The gap of a halide in r²SCAN+rVV10 is typically 25 to 35% too narrow, by our tests."], "caution": "Some of these results are doubtful; see the notes after them.", "values": {"gap_slope_with_pressure_meV_per_GPa": -319, "gap_slope_with_log_volume_eV": 4.68, "least_direct_gap_slope_with_log_volume_eV": 3.83, "hydrostatic_bulk_modulus_GPa": 14.7}, "structure": {"cell": {"a": 8.634, "b": 15.409, "c": 5.598}, "sites": [["In", "4c", 0, 0.0933, 0.25], ["In", "8g", 0.2529, 0.8801, 0.25], ["B", "4c", 0, 0.6374, 0.25], ["F", "8e", 0.1577, 0, 0], ["F", "8f", 0, 0.4159, 0.5444], ["F", "8g", 0.1334, 0.688, 0.25]], "relaxed_in": "r²SCAN+rVV10", "starting_structure": "a calculated one from the Alexandria database"}, "ground_state": {"method": "r²SCAN+rVV10", "program": "dft", "energy_above_hull_meV_per_atom": 74, "band_gap_eV": 2.15, "magnetic_order": "none"}, "notes_on_the_results": {"notes": ["With 2% less and more volume (steps of 0.02 in ln V), and the shape and atoms relaxed, the pressure changes by +0.31 and −0.28 GPa, which is a bulk modulus of 14.7 GPa. Each 1% of volume changes a by 0.58%, b by 0.21% and c by 0.21%.", "The r²SCAN+rVV10 gap changes by −94 meV when squeezed and by +93 meV when stretched, so dE/d ln V is 4.68 eV and dE/dP is −319.0 meV per GPa.", "The least direct gap changes by −76 meV when squeezed and by +77 meV when stretched, so its dE/d ln V is 3.83 eV and its dE/dP is −261.0 meV per GPa.", "Its elastic constants didn't settle whether the structure is mechanically stable, and these results are for it with its symmetry kept."]}, "run_times": {"this_property": ["r²SCAN+rVV10 relaxation in a fixed cell, 6 runs (20 atoms, 120 k-points): from 10 s (1 step) to 25 s (5 steps) on 16 vCPUs (AMD EPYC), summing to 1.7 min.", "r²SCAN+rVV10 single point with band energies, 3 runs (20 atoms, 24 k-points, bands at 33 k-points): 7 to 10 s each on 16 vCPUs (AMD EPYC), summing to 27 s.", "Together these used 35 vCPU-minutes."]}}